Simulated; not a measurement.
{"material": "amorphous SiO₂/largely crystalline HfO₂ with an oxide layer of 50% Nd and 50% U, at 3.6×10¹⁴ cations/cm²", "family": "thinner and thicker dipole layers between amorphous silica and largely crystalline hafnia", "design": {"dopant": "U", "codopant": "Nd", "share": 50, "cations": 4}, "added_cations_1e14_per_cm2": {"Nd": 1.81, "U": 1.81}, "method": "Learned potentials made this structure. NEP89 quenched the two films, and PET-MAD relaxed them, and then, with every mass set to 25 u, melted the middle of the stack at 5000 K, held it at 3200 K for 4.5 ps, cooled it to 1400 K in 9 ps and then to 100 K, and relaxed it. r²SCAN in our DFT code at 500 eV (PAW, Γ point, dipole correction) then relaxed it for up to 12 steps, towards 0.12 eV/Å. Atoms tagged 0 stayed where the potentials put them, and those tagged 2 moved as one body. The undoped stacks' and crystalline oxides' values were calculated beforehand in our DFT code, with the same PAW files. A threshold shift is the vacuum step of a blank, which is the same stack with a layer of HfO₂, less this stack's. The learned potential is poor for open 4f shells, so it melted La in place of Nd, and only the DFT relaxation tells the two apart. There Nd is trivalent, with its 4f electrons held in the core, so their levels are left out of the gap. The blank's layer has as many cations as this one. What HSE06 adds to the blank is taken from a blank with eight. No cell was tested for whether bonds still join the silica to the hafnia.", "check_against_measurements": "At this dose the method failed its check. With La, Al and Y, mean shifts from the blank were 0.165 V off, where predicting no shift gives 0.166, though the three came out in the measured order. From the stack with no layer, which wasn't the check's zero, they were 0.05 V off. The measured values were interpolated or scaled from other doses, and the other elements and quantities are unchecked at this one. No measured shift was compared for Nd. No measured shift was compared for U.", "limits": "There is no silicon channel, gate metal or fixed charge, and the layer was put at the interface by hand. The potentials have no explicit long-range electrostatics. PET-MAD's energies favour large dipoles more than r²SCAN's do, so it probably exaggerates differences between layers. The slab's free faces can set its gap. The melt's height is fixed by an assumed volume for each oxide, which the added thickness mostly repeats.", "note": "This is one small glass. Its step scatters from glass to glass by 0.6 to 1.2 V, depending on the layer, so only the mean of many is a prediction. A state's shares are as our DFT code divides it among the atoms, and another division would give other shares.", "caution": "Some of these results are doubtful; see the notes after them.", "zero_of_the_shifts": "The blank only adds HfO₂ to HfO₂, which should shift nothing, yet its vacuum step lies 0.21 ± 0.05 V from that of the stack with no layer, for an unknown cause. So the zero of these shifts is unsure by about that much, and those from the blank were mostly more negative than the measured ones.", "threshold_shift_of_all_cells_V": {"mean": -0.228, "standard_error": 0.063, "cells": 125, "mean_from_the_stack_with_no_layer": -0.016}, "r2SCAN": {"vacuum_step_hafnia_less_silica_eV": -0.963, "slab_gap_eV": 1.91, "highest_filled_state_shares": {"Si": 0.0, "O": 0.92, "Hf": 0.04, "Nd": 0.0, "U": 0.04}, "lowest_empty_state_shares": {"Si": 0.0, "O": 0.11, "Hf": 0.0, "Nd": 0.0, "U": 0.89}, "threshold_shift_V": -1.201, "largest_force_left_eV_per_angstrom": 0.102, "dopants": {"Nd": {"effective_coordination_number": 5.14, "oxygen_bond_angstrom": 2.399, "share_of_its_oxygens_on_Si": 0.2, "share_of_its_oxygens_on_Hf": 0.5}, "U": {"effective_coordination_number": 4.4, "oxygen_bond_angstrom": 2.006, "share_of_its_oxygens_on_Si": 0.0, "share_of_its_oxygens_on_Hf": 0.7}}, "Si_O_Si_bridges": 45, "oxygens_on_one_Si": 6, "O_O_bonds": 0}, "structure_from_the_learned_potentials": {"cell_angstrom": [10.5, 10.5, 28.0], "elements": "Si Si O O Si O Si O O O O O Si O O O Si O O O O Si O O Si O O O O O Si O O O O O O Si O O Si O O O Si O O O O O O Si O Si O O O Si O Si Si O Si Si Si Si Si O Si O Si O O O O Hf O Hf O O Hf O O Hf Hf Hf O Hf Hf O Hf O O O O O O O O Hf Hf O O O Hf Hf O Hf O O O O O Hf O O Hf Hf O O O Hf O O O O O Hf O O O Hf Hf O O O O Hf Hf Hf O O O O Nd O O O O Nd O O U U O O O", "tags": "1110110010101001010011110011100110001110111001110010000001111010000001102221222211111211211112222121222122122211211222111121112111222122112121211111111111111", "positions_angstrom": [[9.426, 8.96, 12.647], [9.21, 5.884, 12.792], [8.969, 7.374, 10.071], [8.092, 8.083, 7.654], [0.062, 2.262, 8.87], [7.823, 9.108, 12.837], [3.524, 4.917, 7.68], [3.116, 3.634, 6.735], [1.657, 9.386, 9.785], [4.098, 6.416, 5.188], [3.825, 3.037, 11.159], [0.769, 2.7, 5.759], [0.442, 10.316, 10.371], [2.774, 8.664, 6.158], [2.64, 6.227, 7.321], [7.663, 1.942, 9.617], [5.498, 5.743, 5.82], [10.413, 3.023, 10.285], [1.29, 6.825, 5.232], [4.812, 10.078, 5.752], [3.976, 8.224, 10.186], [4.472, 4.432, 10.597], [8.877, 5.033, 14.136], [3.8, 0.268, 10.723], [6.309, 0.128, 5.946], [5.06, 5.32, 7.326], [5.432, 8.111, 12.428], [6.252, 6.991, 10.111], [3.602, 4.657, 9.258], [6.863, 2.955, 7.389], [2.055, 2.389, 6.715], [5.149, 1.876, 9.186], [4.376, 5.824, 11.457], [10.346, 6.828, 7.573], [1.585, 2.335, 8.273], [8.13, 5.674, 8.667], [3.02, 1.226, 13.396], [7.042, 2.723, 10.891], [5.963, 9.673, 14.626], [6.619, 6.899, 5.764], [9.94, 3.4, 11.771], [10.267, 0.68, 9.145], [7.833, 5.839, 11.814], [3.594, 10.123, 8.187], [2.75, 7.057, 5.927], [9.816, 9.46, 11.145], [6.132, 4.082, 10.545], [10.297, 9.891, 13.652], [6.418, 1.572, 5.187], [9.166, 7.465, 5.332], [8.268, 3.098, 11.874], [3.431, 10.082, 6.58], [10.021, 4.987, 5.822], [7.791, 7.989, 6.047], [2.642, 0.963, 6.217], [6.151, 4.342, 5.213], [6.517, 0.387, 7.531], [4.997, 7.333, 11.088], [5.972, 1.734, 11.65], [3.259, 9.604, 9.699], [4.584, 1.658, 10.718], [9.66, 3.036, 7.742], [7.701, 6.297, 10.236], [9.029, 7.041, 8.493], [10.364, 6.546, 5.962], [6.956, 3.012, 5.756], [6.589, 1.735, 8.416], [8.534, 3.008, 5.36], [9.867, 3.431, 6.167], [9.756, 7.386, 12.945], [6.513, 8.529, 13.616], [7.341, 9.453, 5.494], [5.931, 7.47, 22.807], [8.323, 9.219, 20.8], [3.123, 0.469, 22.755], [5.524, 4.351, 17.57], [5.602, 2.22, 20.996], [9.74, 0.466, 21.285], [5.93, 0.47, 22.807], [3.073, 9.22, 20.798], [3.071, 2.36, 18.716], [7.194, 0.669, 17.955], [4.127, 7.208, 14.929], [5.858, 10.443, 16.439], [0.5, 0.415, 17.055], [7.074, 9.219, 22.385], [4.084, 7.459, 19.227], [8.543, 2.192, 18.593], [4.489, 7.47, 21.28], [4.374, 4.116, 19.239], [3.265, 9.198, 18.575], [10.223, 4.981, 11.888], [1.553, 5.63, 14.02], [5.602, 5.719, 20.995], [3.073, 2.22, 20.798], [0.681, 0.466, 22.811], [3.073, 5.723, 20.798], [2.36, 3.77, 15.6], [8.371, 3.97, 22.759], [8.386, 5.585, 18.646], [1.826, 5.716, 22.385], [5.93, 3.97, 22.809], [0.351, 9.218, 20.997], [7.351, 3.716, 17.962], [7.076, 5.719, 22.386], [1.826, 2.217, 22.385], [7.073, 8.748, 17.059], [7.075, 2.218, 22.386], [0.681, 3.967, 22.813], [3.121, 3.969, 22.754], [6.58, 6.201, 18.021], [10.496, 2.671, 13.105], [8.322, 2.22, 20.801], [5.802, 7.244, 16.375], [9.521, 5.923, 17.06], [3.122, 7.47, 22.756], [9.738, 7.467, 21.286], [4.49, 3.97, 21.281], [4.219, 0.445, 19.126], [3.862, 0.475, 16.113], [5.963, 1.873, 15.234], [2.738, 5.776, 18.697], [0.35, 5.717, 20.999], [4.647, 8.858, 17.109], [1.888, 3.952, 18.46], [9.226, 7.522, 19.06], [0.35, 2.218, 21.0], [1.007, 0.967, 13.402], [1.715, 0.971, 18.444], [4.088, 5.831, 17.14], [0.682, 7.467, 22.81], [1.827, 9.216, 22.384], [9.738, 3.967, 21.286], [4.315, 2.778, 17.114], [8.372, 7.47, 22.76], [8.372, 0.468, 22.758], [9.542, 0.436, 19.141], [8.273, 9.392, 18.537], [4.49, 0.471, 21.282], [0.34, 7.563, 17.516], [5.601, 9.22, 20.995], [1.466, 7.3, 19.078], [8.322, 5.721, 20.8], [1.255, 1.247, 15.422], [6.723, 3.898, 14.051], [6.806, 7.269, 14.585], [1.706, 9.141, 17.215], [1.589, 6.168, 16.704], [9.506, 3.954, 19.209], [0.079, 4.181, 15.898], [4.351, 3.746, 13.997], [5.931, 5.07, 15.717], [3.815, 2.078, 15.037], [3.1, 5.609, 15.064], [1.116, 0.797, 11.43], [9.734, 2.127, 17.006], [9.69, 9.294, 17.111]]}, "structure_after_r2SCAN": {"cell_angstrom": [10.5, 10.5, 28.0], "elements": "Si Si O O Si O Si O O O O O Si O O O Si O O O O Si O O Si O O O O O Si O O O O O O Si O O Si O O O Si O O O O O O Si O Si O O O Si O Si Si O Si Si Si Si Si O Si O Si O O O O Hf O Hf O O Hf O O Hf Hf Hf O Hf Hf O Hf O O O O O O O O Hf Hf O O O Hf Hf O Hf O O O O O Hf O O Hf Hf O O O Hf O O O O O Hf O O O Hf Hf O O O O Hf Hf Hf O O O O Nd O O O O Nd O O U U O O O", "tags": "1110110010101001010011110011100110001110111001110010000001111010000001102221222211111211211112222121222122122211211222111121112111222122112121211111111111111", "positions_angstrom": [[9.447, 9.077, 12.589], [9.173, 5.986, 12.723], [8.935, 7.398, 10.064], [8.092, 8.083, 7.654], [0.061, 2.272, 8.854], [7.861, 9.356, 12.745], [3.524, 4.917, 7.68], [3.116, 3.634, 6.735], [1.644, 9.393, 9.734], [4.098, 6.416, 5.188], [3.798, 3.064, 11.106], [0.769, 2.7, 5.759], [0.451, 10.351, 10.295], [2.774, 8.664, 6.158], [2.64, 6.227, 7.321], [7.652, 1.944, 9.624], [5.498, 5.743, 5.82], [10.377, 3.072, 10.238], [1.29, 6.825, 5.232], [4.812, 10.078, 5.752], [3.94, 8.227, 10.147], [4.458, 4.471, 10.599], [8.856, 5.138, 14.071], [3.789, 0.279, 10.705], [6.309, 0.128, 5.946], [5.06, 5.32, 7.326], [5.514, 8.255, 12.275], [6.219, 6.996, 10.017], [3.596, 4.713, 9.263], [6.863, 2.955, 7.389], [2.055, 2.389, 6.715], [5.143, 1.888, 9.169], [4.399, 5.881, 11.456], [10.346, 6.828, 7.573], [1.585, 2.335, 8.273], [8.13, 5.674, 8.667], [3.033, 1.39, 13.256], [7.015, 2.735, 10.883], [5.921, 9.947, 14.43], [6.619, 6.899, 5.764], [9.895, 3.491, 11.702], [10.242, 0.693, 9.08], [7.756, 5.905, 11.801], [3.594, 10.123, 8.187], [2.75, 7.057, 5.927], [9.842, 9.495, 11.075], [6.115, 4.11, 10.56], [10.376, 9.976, 13.57], [6.418, 1.572, 5.187], [9.166, 7.465, 5.332], [8.235, 3.161, 11.856], [3.431, 10.082, 6.58], [10.021, 4.987, 5.822], [7.791, 7.989, 6.047], [2.642, 0.963, 6.217], [6.151, 4.342, 5.213], [6.517, 0.387, 7.531], [5.005, 7.384, 11.024], [5.942, 1.753, 11.632], [3.244, 9.617, 9.686], [4.558, 1.677, 10.698], [9.66, 3.036, 7.742], [7.665, 6.32, 10.203], [9.029, 7.041, 8.493], [10.364, 6.546, 5.962], [6.956, 3.012, 5.756], [6.589, 1.735, 8.416], [8.534, 3.008, 5.36], [9.867, 3.431, 6.167], [9.683, 7.493, 12.899], [6.525, 8.784, 13.471], [7.341, 9.453, 5.494], [5.841, 7.945, 22.543], [8.234, 9.694, 20.536], [3.034, 0.944, 22.491], [5.453, 4.767, 17.316], [5.512, 2.695, 20.732], [9.651, 0.941, 21.022], [5.841, 0.945, 22.544], [2.984, 9.696, 20.534], [2.996, 2.826, 18.468], [7.169, 1.112, 17.671], [4.019, 7.564, 14.627], [5.834, 10.828, 16.214], [0.43, 0.847, 16.87], [6.985, 9.694, 22.121], [3.99, 7.931, 18.955], [8.494, 2.653, 18.324], [4.399, 7.945, 21.017], [4.286, 4.578, 18.97], [3.199, 9.689, 18.316], [10.144, 5.084, 11.778], [1.412, 5.925, 13.891], [5.512, 6.194, 20.731], [2.983, 2.696, 20.534], [0.592, 0.942, 22.547], [2.983, 6.198, 20.535], [2.368, 4.165, 15.445], [8.282, 4.446, 22.496], [8.319, 6.039, 18.382], [1.737, 6.192, 22.122], [5.841, 4.446, 22.545], [0.262, 9.693, 20.734], [7.288, 4.148, 17.681], [6.986, 6.194, 22.122], [1.737, 2.692, 22.122], [6.975, 9.155, 16.892], [6.986, 2.694, 22.122], [0.591, 4.443, 22.55], [3.032, 4.445, 22.49], [6.501, 6.598, 17.744], [10.528, 2.782, 12.993], [8.233, 2.696, 20.537], [5.681, 7.657, 16.176], [9.468, 6.361, 16.812], [3.033, 7.945, 22.493], [9.649, 7.942, 21.022], [4.4, 4.446, 21.018], [4.181, 0.91, 18.861], [3.812, 0.854, 15.933], [5.938, 2.2, 15.0], [2.66, 6.249, 18.444], [0.261, 6.193, 20.735], [4.56, 9.276, 16.851], [1.807, 4.408, 18.185], [9.148, 7.976, 18.793], [0.261, 2.693, 20.737], [1.033, 1.088, 13.274], [1.681, 1.397, 18.226], [4.022, 6.274, 16.893], [0.593, 7.942, 22.546], [1.738, 9.691, 22.121], [9.649, 4.442, 21.023], [4.287, 3.152, 16.884], [8.282, 7.945, 22.496], [8.283, 0.943, 22.494], [9.503, 0.9, 18.862], [8.217, 9.841, 18.294], [4.401, 0.946, 21.019], [0.271, 8.002, 17.241], [5.512, 9.696, 20.731], [1.341, 7.726, 18.823], [8.233, 6.197, 20.537], [1.28, 1.6, 15.242], [6.676, 4.15, 13.888], [6.823, 7.573, 14.49], [1.629, 9.59, 16.986], [1.558, 6.617, 16.441], [9.432, 4.418, 18.937], [0.086, 4.618, 15.773], [4.27, 3.987, 13.724], [5.716, 5.402, 15.423], [3.747, 2.412, 14.833], [3.059, 5.953, 14.818], [1.128, 0.873, 11.309], [9.71, 2.597, 16.748], [9.606, 9.741, 16.842]]}, "notes_on_the_results": {"known_limit": "Where our DFT code holds a lanthanide's 4f shell in the core, it uses pslibrary's PAW files with an added f projector. That projector was set by agreement with VASP, so a repeat in VASP isn't wholly independent. "}, "run_times": ["melt and quench of 2 cells with the learned potential PET-MAD, 64 runs (157 atoms): 1,991 to 5,179 s each on 4 vCPUs (AMD EPYC, Intel Xeon).", "r²SCAN relaxation in our DFT code, 126 runs (157 atoms): 367 to 2,082 s each on 16 vCPUs (AMD EPYC, Intel Xeon).", "HSE06 single point in our DFT code, 4 runs (157 atoms): 545 to 947 s each on 16 vCPUs (AMD EPYC)."]}